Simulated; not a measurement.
{"formula": "SrZr4(PO4)6", "space_group": "R-3", "property": "core-level binding energy in X-ray photoemission", "of": {"line": "Sr 3d5/2"}, "method": {"name": "HSE06 without the valence electrons' spin–orbit coupling, with a core electron taken out of one atom in a supercell of 35 atoms, and the valence electrons relaxed (ΔSCF)", "program": "dft", "known_error": "In our tests without moments, this calculation in HSE06 put 15 measured lines of elements past Ti too low by 0.4 to 2.8 eV, so only differences between one element's crystals should be set against measurements."}, "notes": ["The hole leaves the supercell charged. The DFT code adds 0.90 eV for its periodic images, with the electrons' permittivity of 2.9 that it gives in r²SCAN.", "Counted from the valence band's top, an energy tells as much of that top as of the atom's charge, and a spectrum that is counted from the Fermi level would lie higher.", "The energies are the calculation's own, with no measured line to set their scale. In the supercell, the DFT code's search for a lower state of the electrons was off. Satellites, vibrations and surfaces are left out.", "The remaining notes are on the crystal's structure and ground state.", "The gap in r²SCAN is typically 20 to 30% too narrow, by our tests."], "structure": {"cell": {"a": 8.738, "c": 23.458}, "sites": [["Sr", "3a", 0, 0, 0], ["Zr", "6c", 0, 0, 0.1496], ["Zr", "6c", 0, 0, 0.3559], ["P", "18f", 0.0083, 0.2907, 0.7476], ["O", "18f", 0.0025, 0.1822, 0.0881], ["O", "18f", 0.0035, 0.8086, 0.1972], ["O", "18f", 0.0568, 0.2201, 0.4029], ["O", "18f", 0.0652, 0.2187, 0.6975]], "relaxed_in": "r²SCAN", "starting_structure": "a calculated one from the Materials Project"}, "values": {"binding_energy_from_the_valence_band_top_eV": 130.4, "counted_from": "the valence band's top"}, "ground_state": {"method": "r²SCAN", "program": "dft", "energy_above_hull_meV_per_atom": 0, "magnetic_order": "none"}, "notes_on_the_results": {"notes": ["The same calculation in plain r²SCAN gives 132.54 eV. Part of that difference is the core's own, and alike in all of the element's crystals."]}, "run_times": {"this_property": ["HSE06 single point (35 atoms, 2×2×2 k-mesh): 14 s on 16 vCPUs (AMD EPYC).", "r²SCAN DFPT permittivity and Born charges with their ground state (35 atoms, 25 k-points, further k-points of its own for the field's response): 26 s on 16 vCPUs (AMD EPYC).", "pydefect, image-charge correction: 3 s on 4 vCPUs (AMD EPYC).", "HSE06 ΔSCF core-level binding energy from a ground state and a spin-polarised core-hole run (35 atoms, 2×2×2 k-mesh): 2.7 min on 16 vCPUs (AMD EPYC).", "r²SCAN single point (35 atoms, 2×2×2 k-mesh): 10 s on 4 vCPUs (AMD EPYC).", "r²SCAN ΔSCF core-level binding energy from a ground state and a spin-polarised core-hole run (35 atoms, 2×2×2 k-mesh): 22 s on 16 vCPUs (AMD EPYC).", "Together these used 61 vCPU-minutes."]}}